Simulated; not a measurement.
{"formula": "RbEuHgSe3", "space_group": "Cmcm", "property": "electric field gradients and quadrupole couplings", "method": {"name": "r²SCAN+rVV10", "program": "dft", "known_error": "These runs use the DFT code's usual PAW data, as the ground state did."}, "notes": ["The gradients are for atoms at rest. Vzz is the tensor's principal value of largest size. A coupling is the size of eQVzz/h, for the isotope's tabulated quadrupole moment Q (Stone, IAEA, INDC(NDS)-0833, 2021). A site's number counts its element's sites in the structure's order.", "Spin–orbit coupling is left out, which can move the gradients at and beside Eu and Hg. In our tests it moved some heavy elements' by next to nothing, and Bi's in Bi₂Se₃ by over half.", "We haven't compared a gradient at Hg with measurement, so the known error doesn't cover it.", "The gradients are those of the magnetic state, whose order, uneven filling of the orbitals or slight distortion can give a site a gradient or an asymmetry that the structure's symmetry forbids. Where it makes a site's atoms differ, the largest is given. An NQR line leaves out the hyperfine field of that order, which would split it.", "The remaining notes are on the crystal's structure and ground state.", "r²SCAN puts Eu's filled 4f levels too high, which narrows the gap of a compound of divalent Eu or closes it, and its volume can be 5% too small."], "caution": "Some of these results are doubtful; see the notes after them.", "values": {"sites": {"Rb": {"Vzz_1e21_V_per_m2": 0.86, "asymmetry": 0.26, "isotope": "87Rb", "quadrupole_coupling_size_MHz": 2.77, "highest_NQR_line_MHz": 1.4}, "Eu": {"Vzz_1e21_V_per_m2": null}, "Hg": {"Vzz_1e21_V_per_m2": -18.5, "asymmetry": 0.33, "Vzz_axis": "along c", "isotope": "201Hg", "quadrupole_coupling_size_MHz": 173, "highest_NQR_line_MHz": 87.9}, "Se1": {"Vzz_1e21_V_per_m2": -16.6, "asymmetry": 0.69}, "Se2": {"Vzz_1e21_V_per_m2": 22.1, "asymmetry": 0.01}}}, "structure": {"cell": {"a": 4.317, "b": 14.942, "c": 11.216}, "sites": [["Rb", "4c", 0, 0.2551, 0.25], ["Eu", "4a", 0, 0, 0], ["Hg", "4c", 0, 0.5459, 0.25], ["Se", "4c", 0, 0.9326, 0.25], ["Se", "8f", 0, 0.3689, 0.5477]], "relaxed_in": "r²SCAN+rVV10", "starting_structure": "a calculated one from the Alexandria database"}, "ground_state": {"method": "r²SCAN+rVV10", "program": "dft", "energy_above_hull_meV_per_atom": 29, "magnetic_order": "antiferromagnetic", "kind_of_order_is_decided_in_this_method": false}, "notes_on_the_results": {"notes": ["In 10²¹ V/m², Vzz comes out as +2.3 (asymmetry 0.28) at Eu. That isn't given as a value, since the f shell isn't half full, and this calculation can't be relied on for which of its orbitals are filled.", "At Rb, Se1 and Se2, a coarser mesh of k-points may change the gradient by up to a quarter, or by 0.04 × 10²¹ V/m² where it is small.", "The remaining notes are on the crystal's structure and ground state.", "The magnetic order is undecided, since the lowest states are too close to rank with confidence.", "r²SCAN+rVV10 can choose the wrong magnetic order in a metal."]}, "run_times": {"this_property": ["r²SCAN+rVV10 single point with electric field gradients (24 atoms, 240 k-points, spin-polarised): 2.9 min on 16 vCPUs (Intel Xeon).", "r²SCAN+rVV10 single point with electric field gradients on a coarser k-mesh as a check (24 atoms, 144 k-points, spin-polarised): 2.5 min on 16 vCPUs (Intel Xeon).", "Together these used 85 vCPU-minutes."]}}